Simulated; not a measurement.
{"formula": "Y6Te2S", "space_group": "C2/m", "property": "relaxed structure and formation energy", "method": {"name": "r²SCAN+rVV10", "program": "dft", "known_error": "On compounds with a large volume per atom in our tests, it missed measured formation enthalpies by 0.06 eV per atom and volumes by 1.7% on average. Its competing phases and elements may have used one too. Put on one zero, their energies agreed within 0.13 meV per atom in nine of ten, but about one magnetic run in fifty ended in another state."}, "notes": ["A learned potential took the relaxation's first steps, and DFT finished it. No distortion of lower symmetry was looked for, except any that an order of spins or orbitals brings, so the crystal may be unstable against one.", "The values with spin–orbit coupling rest on a further run, with no atom moved. All the others leave it out.", "The hull is built from a list of measured and predicted phases of these elements, in the same method. Most of those were relaxed by a learned potential and then loosely by DFT, which in a few left the potential's cell as it was.", "In our tests the cohesive energies of 22 transition metals missed by 0.4 eV per atom on average, and a compound carries its elements' errors in proportion.", "The states at the Fermi level are averaged over about 0.1 eV.", "A label such as Y1 counts that element's sites, in the structure's order.", "The formation energy is relative to hcp Y (ferromagnetic in r²SCAN+rVV10, unlike the real metal; the moments lower that metal by about 40 meV per Y atom), trigonal Te and orthorhombic S₈.", "Our list of phases has no other structure of this formula, so none was compared."], "values": {"formation_energy_eV_per_atom": -1.225, "energy_above_hull_meV_per_atom": 15, "cohesive_energy_eV_per_atom": 5.02, "band_gap_eV": 0.0, "states_at_fermi_level_per_eV_per_atom": 0.75, "unenhanced_sommerfeld_coefficient_mJ_per_K2_per_mol_of_atoms": 1.77, "density_g_per_cm3": 5.57, "volume_Å3_per_atom": 27.17, "magnetic_order": "none", "formation_energy_with_spin_orbit_eV_per_atom": -1.221, "band_gap_with_spin_orbit_eV": 0.0, "states_at_fermi_level_with_spin_orbit_per_eV_per_atom": 0.75, "dimensions_of_bonding": 3, "is_polar": false, "nearest_neighbours_Å": {"Y–S": 2.69, "Y–Te": 3.12}, "neighbours": {"Y1": "1 S at 2.69 Å, 3 Te (2 at 3.16 and 1 at 3.77 Å) and 8 Y at 3.51 to 3.84 Å", "Y2": "2 S at 2.69 Å (98° apart), 3 Te (2 at 3.12 and 1 at 3.21 Å) and 3 Y (1 at 3.54 and 2 at 3.57 Å)", "Y3": "3 Te (2 at 3.15 and 1 at 3.28 Å) and 7 Y at 3.49 to 3.68 Å", "Te": "9 Y (8 at 3.12 to 3.28 and 1 at 3.77 Å)", "S": "6 Y at 2.69 Å [SY₆ octahedron, angles 82 to 98°]"}, "lowest_mixture_of_other_formulas": [{"formula": "Y2TeS", "space_group": "P6_3/mmc", "share_of_atoms": 0.444, "formation_energy_eV_per_atom": -1.982, "structure_is_by_analogy": true}, {"formula": "Y8Te3", "space_group": "C2/m", "share_of_atoms": 0.407, "formation_energy_eV_per_atom": -0.882, "structure_is_from": "the Materials Project"}, {"formula": "Y", "share_of_atoms": 0.148}], "energy_above_that_mixture_meV_per_atom": 15}, "structure": {"cell": {"a": 12.367, "b": 4.044, "c": 9.78, "beta": 91.17}, "sites": [["Y", "4i", 0.0588, 0, 0.2669], ["Y", "4i", 0.3633, 0, 0.0496], ["Y", "4i", 0.3625, 0, 0.4552], ["Te", "4i", 0.246, 0, 0.7532], ["S", "2a", 0, 0, 0]], "relaxed_in": "r²SCAN+rVV10", "before_relaxation": {"source": "a calculated one from the Alexandria database", "space_group": "C2/m", "cell": {"a": 12.441, "b": 4.045, "c": 9.862, "beta": 91.54}, "sites": [["Y", "4i", 0.0562, 0, 0.268], ["Y", "4i", 0.3633, 0, 0.0519], ["Y", "4i", 0.3632, 0, 0.4548], ["Te", "4i", 0.2477, 0, 0.7527], ["S", "2a", 0, 0, 0]]}}, "notes_on_the_results": {"notes": ["Through its 3 Te and 1 S, Y1 shares edges with 6 Y, and corners with 17 Y (Y–Te/S–Y 64 to 180°). Through its 3 Te and 2 S, Y2 shares edges with 11 Y, and corners with 12 Y (Y–S/Te–Y 119 to 180°). Through its 3 Te, Y3 shares edges with 4 Y, and corners with 16 Y (Y–Te–Y 64 to 140°).", "The relaxed crystal is itself among the listed phases, one from Alexandria.", "No lower state came from starting with parallel or opposed spins. The relaxation ended with a net 0.26 μB in its cell of 9 atoms, which counts as only a trace, so the final run had no spin."]}, "run_times": {"relaxation_and_ground_state": ["The learned potential PET-MAD, first guess at the structure, which DFT may not use (9 atoms): 13 s on 4 vCPUs (Intel Xeon).", "r²SCAN+rVV10 single point (9 atoms, 40 k-points, spin-polarised): 14 s on 4 vCPUs (AMD EPYC).", "r²SCAN+rVV10 single point, 10 runs: from 7 s (9 atoms, 192 k-points, light settings) to 54 s (18 atoms, 96 k-points, spin-polarised, light settings) on 16 vCPUs (AMD EPYC), summing to 3.5 min.", "r²SCAN+rVV10 relaxation, 2 runs (9 atoms, 162 k-points, spin-polarised, 7 steps): 56 to 59 s each on 16 vCPUs (AMD EPYC).", "r²SCAN+rVV10 single point with band energies (9 atoms, 192 k-points, bands at 239 k-points): 23 s on 16 vCPUs (AMD EPYC).", "r²SCAN+rVV10 single point with density of states (9 atoms, 96 k-points, 768-point k-mesh for the density of states): 11 s on 16 vCPUs (AMD EPYC).", "r²SCAN+rVV10+SOC single point with density of states (9 atoms, 96 k-points, 768-point k-mesh for the density of states): 36 s on 16 vCPUs (AMD EPYC).", "Together these used 1.8 vCPU-hours."]}}